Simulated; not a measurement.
{"formula": "CsGeCl3", "space_group": "R3m", "property": "a U for most anions' p and metals' d shells, and the gap", "method": {"name": "ACBN0, starting from the crystal as relaxed in r²SCAN+rVV10", "program": "Octopus 16.4; Quantum ESPRESSO 7.5", "run_in": "PBEsol+U by ACBN0", "as_run": ["Octopus calculated a U, less its J, for each shell below, from its own orbitals and occupations by ACBN0, self-consistently in PBEsol, without spin or spin–orbit coupling and with no atom moved."], "by_quantity": ["band gap: PBEsol with ACBN0's U's"], "in_general": "ACBN0 gives most anions' p shells and most metals' filled or filling d shells a U, from their Hartree–Fock energy, self-consistently in PBEsol without spin–orbit coupling. Its orbitals aren't orthogonalised, which can change gaps by 1 eV. A magnet starts from its ground state's order, and its orbitals' states aren't searched. On 67 crystals, four magnetic, our tests missed measured gaps by 0.5 eV on average, and by up to 2.4. Octopus calculates the U's and the bands, and Quantum ESPRESSO checks the gap with the same U's. Our own scripts read the gaps from them."}, "notes": ["Octopus calculated a U, less its J, for each shell below, from its own orbitals and occupations by ACBN0, self-consistently in PBEsol, without spin or spin–orbit coupling and with no atom moved.", "Hubbard U: Ge 3d 20.75 and Cl 3p 5.22 eV. No other shell gets one. A state counts towards a U by its share on that shell, so the U is smaller, often by half, where the shell's band mixes with another.", "The band edges were sought on the k-mesh, and at the ground state's own edges and nearest valleys."], "structure": {"cell": {"a": 7.573, "c": 9.294}, "sites": [["Cs", "3a", 0, 0, 0], ["Ge", "3a", 0, 0, 0.4859], ["Cl", "9b", 0.1534, 0.8466, 0.3485]], "relaxed_in": "r²SCAN+rVV10", "starting_structure": "a calculated one from the Materials Project"}, "values": {"band_gap_by_ACBN0_in_eV": 2.08, "mean_U_of_the_most_electronegative_anion's_p_shell_by_ACBN0_in_eV": 5.2}, "notes_on_the_results": {"notes": ["Band gap: those U's give 2.08 eV (Quantum ESPRESSO, which checks it, gives 2.08 eV). It is direct. In plain PBEsol, on the same structure, the gap is 1.64 eV."]}, "run_times": {"this_calculation": ["Octopus, PBEsol ACBN0 self-consistent DFT+U ground state with a second run without U (5 atoms, 4×4×4 k-mesh, 32×32×32 real-space grid): 5.2 min on 16 vCPUs (AMD EPYC)."]}}